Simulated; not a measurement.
{"formula": "YAlO3", "space_group": "Cmcm", "property": "surface energy and band edges", "of": {"face": "(1 1 0)", "termination": "AlO, with Y2AlO3 at 0.37 Å beneath it as cut"}, "method": {"name": "r²SCAN on a slab, with HSE06 for the band edges that are marked so", "program": "dft", "known_error": "In our tests on ten faces, ionisation energies were on average 0.4 eV off in HSE06 and 0.8 in r²SCAN, and up to 1.1 and 1.7 too low (MgO), and seven faces' affinities 0.3 and 0.4 eV off on average, and up to 0.9 and 1.2; the surface energy is untested."}, "notes": ["The band edges are the crystal's own, and leave out the face's states in the gap.", "The slab is bare and stoichiometric. A learned potential (PET-OMat) chose its cut and starting positions, from which r²SCAN relaxed it, with its middle held. A reconstruction may have been missed.", "The remaining notes are on the crystal's structure and ground state.", "The gap in r²SCAN is typically 20 to 30% too narrow, by our tests."], "caution": "Some of these results are doubtful; see the notes after them.", "structure": {"cell": {"a": 11.502, "b": 6.621, "c": 10.081}, "sites": [["Y", "4a", 0, 0, 0], ["Y", "8e", 0.3309, 0, 0], ["Al", "4c", 0, 0.3917, 0.25], ["Al", "8g", 0.1353, 0.8013, 0.25], ["O", "4c", 0, 0.9286, 0.25], ["O", "8f", 0, 0.3135, 0.0836], ["O", "8g", 0.1293, 0.5346, 0.25], ["O", "16h", 0.1775, 0.156, 0.588]], "relaxed_in": "r²SCAN", "starting_structure": "a calculated one from the Materials Project", "slab": {"atoms": 90, "thickness_A": 17.2, "surface_cell": {"a": 6.64, "b": 10.08, "gamma": 90.0}}}, "values": {"surface_energy_J_per_m2": 1.29, "ionisation_energy_eV": 5.88, "electron_affinity_eV": 1.16, "ionisation_energy_hse06_eV": 6.59, "electron_affinity_hse06_eV": 0.84, "gap_at_face_eV": 4.28, "empty_surface_states_below_conduction_bottom_eV": 0.44, "tensile_surface_stress_averaged_over_directions_N_per_m": 1.1, "outer_atoms_move_out_from_slab_middle_A": {"Al": -1.04, "O": -1.24}}, "ground_state": {"method": "r²SCAN", "program": "dft", "energy_above_hull_meV_per_atom": 76, "magnetic_order": "none"}, "notes_on_the_results": {"notes": ["Relaxing forms new Al–O bonds of 1.86 Å in place of severed ones.", "It moves O atoms by up to 1.2 Å, so the values are of a face that has rearranged, and may no longer end as it was cut.", "The cut breaks 12.0 Y–O (2.45 Å) and 6.0 Al–O (1.76 to 1.77 Å) bonds per nm², for the two new faces together.", "The remaining notes are on the crystal's structure and ground state.", "The crystal lies 76 meV per atom above another structure of this formula, one from the Materials Project in space group Pnma."]}, "run_times": {"this_property": ["The learned potential PET-OMat, first guess at the structure, which DFT may not use (30 atoms): 13 s on 4 vCPUs (AMD EPYC).", "The learned potential PET-OMat, screening and relaxations of candidate slabs, 4 runs: from 3.5 min (at most 128 atoms, 1 face) to 18 min (at most 128 atoms, 13 faces) on 16 vCPUs, summing to 30 min.", "r²SCAN relaxation in a fixed cell, 6 runs (cell with vacuum): from 30 s (90 atoms, 6 k-points, 6 steps) to 2.4 min (180 atoms, 4 k-points, 8 steps) on 16 vCPUs (Intel Xeon), summing to 6.4 min.", "r²SCAN single point, 8 runs (cell with vacuum): from 16 s (60 atoms, 4 k-points) to 65 s (180 atoms, 4 k-points) on 16 vCPUs (Intel Xeon), summing to 4.8 min.", "r²SCAN single point, 4 runs: from 29 s (30 atoms, 32 k-points) to 48 s (60 atoms, 4 k-points, cell with vacuum) on 4 vCPUs (Intel Xeon), summing to 2.5 min.", "r²SCAN single point with band energies, 3 runs (cell with vacuum): from 81 s (90 atoms, 8 k-points, bands at 14 k-points) to 3.6 min (180 atoms, 4 k-points, bands at 12 k-points) on 16 vCPUs (Intel Xeon), summing to 6.8 min.", "r²SCAN single point with band energies, 2 runs (30 atoms, bands at 1 k-point): 18 s (18 k-points) and 22 s (24 k-points) on 4 vCPUs (Intel Xeon).", "HSE06 single point with band energies (30 atoms, 18 k-points, bands at 1 k-point): 22 s on 16 vCPUs (Intel Xeon).", "HSE06 single point, 3 runs (4 k-points, cell with vacuum): from 62 s (60 atoms) to 4.9 min (120 atoms) on 16 vCPUs (Intel Xeon), summing to 7.6 min.", "Together these used 15 vCPU-hours.", "These runs were for 3 cuts of its faces together."]}}